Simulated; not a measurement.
{"film": "amorphous Ga–Zn oxide (Ga:Zn = 5:1)", "defect": "one added H", "series": "Added H atoms in amorphous Ga–Zn oxide (Ga:Zn = 5:1), from site to site", "method": "Plane-wave PAW DFT in our DFT code, at the one k-point (¼, ¼, ¼) and at the film's own fixed lattice. r²SCAN found the structures, with the middle of a smooth cutoff at 330 eV in the searches and then at 540 eV. HSE06, DD-PBE0 and HISS are single points at those structures, at 510 eV. DD-PBE0 has 1/ε∞ = 0.309 of exact exchange, by the film's calculated ε∞, and HISS is a double range-separated hybrid. An even number of electrons was relaxed without spin, and then tested for a lower magnetic state in r²SCAN, but in the hybrids only at saddles with a narrow gap. \"HSE06, relaxed\" is no single point, but has each structure converged again in HSE06. At each charge DFT relaxed starting structures about the site, and for a full shell that stayed there a learned potential proposed more. The lowest form at the site was taken, which needn't be the lowest in the cell. Where hops were searched, it then settled, step by step, into any lower minimum that it reaches with its electrons kept, either over less than 0.2 eV or, if that minimum is no hop away, by a way no higher than its lowest hop. Values are for the settled form unless they say otherwise. H was searched throughout one sphere, of radius 3.5 Å about an O, so its forms lie at different places. At +1 it's a hydroxyl. At −1 it was searched as H⁻ on metal, and separately as a hydroxyl beside two electrons that metals trap within 4.2 Å of the H, and a level takes the lower of those in each method unless it says otherwise. That second search mostly began by drawing two metals together as the O between them made way. It had no learned potential, hops or settling, so how fast its form arises is unknown, and charge 0 wasn't started from it. A hop moves an O or H by over 1.5 Å to another site, or changes what an H is bonded to. It keeps any trapped electrons at every minimum and saddle on its way, and in r²SCAN has a barrier back of at least 0.15 eV. Its barrier is r²SCAN's highest saddle over the start, with no zero-point energy or correction for images. Where it has several, those within 0.1 eV of that one were tested too, and some lower ones, as where its prefactor is large. Its rate adds the waiting time over any of them that lengthens the wait by a quarter or more in some method. An untested one may still be the slowest. A rate is along that one way, and counts no time in any minimum but the start. A hop's end may fall further. A single hop may be undone, so these aren't the activation energies of diffusion. Climbing-image nudged elastic bands (NEBs) ran towards the likeliest neighbouring minima. A saddle was sought at each hump, and any that converged was relaxed down both sides, until saddles, or NEBs with no hump, joined the two ends, or a few rounds had run. The lowest hops found are given, with each sort of end in turn. Rates are from harmonic transition-state theory with quantum modes and no thermal expansion, times Skodje and Truhlar's tunnelling factor for a parabolic barrier. A prefactor is one saddle's rate divided by exp(−barrier/kT), so it includes the zero-point energy, which the barrier leaves out. Every method's rate has r²SCAN's prefactor, in which any other mode within 15 cm⁻¹ of zero counts as 15. The modes are the whole cell's, at the lower cutoff. Structures and charges are r²SCAN's. In, Ga and Zn count as bonded to O within 2.65, 2.35 and 2.5 Å, and to H within 2.45, 2.2 and 2.25. A bond to O is broken or made if it passes that by 0.15 Å on both sides. Coordinates are in Å from the O, the vacant site, the H or the middle of two H.", "film's_making": "The film is modelled by 8 cubic, periodic and stoichiometric cells of 174 atoms, with no surface and no hydrogen of their own. A learned potential cooled each from a melt, at 10 K/ps from 1,900 to 700 K, at no pressure. r²SCAN relaxed the cells to zero pressure, though a cube keeps a shear stress of about 1 GPa, and aged them: it put a vacancy (neutral, and +2) or a proton at each O, or a hydride beside each metal atom, relaxed, undid that and relaxed again, and kept any form that was over 0.04 eV lower with no O–O or metal–metal bond. A wider search can still find lower ones. A sputtered or ALD film isn't made so, and its structure may differ.", "known_errors": "At 34 sites r²SCAN's search was repeated with twice the effort and another seed. Of their 50 lowest barriers, 37 stayed within 0.05 eV. The rest moved by a median of 24%, and three several-fold, mostly as the defect began in another form. At the full cutoff and with opposite finite differences, 12 hops' r²SCAN prefactors moved by 0.08 of a decade (root mean square; 20%), but the harmonic approximation itself wasn't tested. Converged again in cells eight times as large, in r²SCAN at the lower cutoff, 61 barriers moved by 0.10 eV (root mean square; 12% of their mean), and most where the defect rearranges the film widely. Nine more had saddles whose filled level lay over r²SCAN's conduction edge or within 0.3 eV of it, and at least four of those ionised. Even with their electrons kept at the defect, the nine fell by 25% on average (17% in HSE06 at those structures), and two by over 75%. At the same structures, 31 r²SCAN barriers differed in VASP by 0.05 eV (root mean square; 6%). Against the RPA at the same structures, 36 barriers of defects with H were on average 12% lower in r²SCAN, and 7 to 8% in HSE06 and DD-PBE0, while HISS's scattered by 12%. For 24 of bare vacancies, the root mean square difference was 5% in HSE06 and DD-PBE0, 10% in r²SCAN and 14% in HISS. ", "lab_check": "We found no measurement of single hops in a film, or of H⁻'s, so only H⁺'s long-range diffusion was tested. For H⁺ in crystalline In₂O₃, HSE06's diffusivity at 450 °C was 6 times the measured one, within our bar of 30 times, but its activation energy was 44% (0.21 eV) too high, which misses our bar of 25%. In amorphous InGaZnO₄, HSE06's diffusivity (a geometric mean of eight cells) was off from four measured ones by a factor of 12 (from the logarithms' root mean square), within the bar of 30, being about 12 times too low at 100 °C and 19 times too high at 400. Its activation energy was 54% (0.44 eV) over the slope through those four, which misses the bar of 25%, and the other methods' were 46 to 68% over. The search was widened after the first comparison, in which HSE06 had a factor of 14 and 61%. The four are from one study, by way of a later paper's figure, of films rich in H whose ratio we took to be 1:1:1, and don't lie on one line: deuterium's slope up to 200 °C is 0.89 eV, and H's from 300 °C is 1.29. In crystalline ZnO, where we set no bar as measured slopes disagree, HSE06's diffusivity at 300 °C was about 85 times two measured ones, which traps may lower. Models of films' anneals and transistors' drift that were built on like calculations have missed their tests against measurements.", "cell": {"atoms": "Ga60 Zn12 O102", "side_Å": 12.8, "film's_density_g/cm³": 5.2}, "site": "cell 8, site 161, an O that was chosen at random, apart from its cell's others", "charges": [{"charge": "+1", "start": {"hydrogen_is": "a hydroxyl", "hydrogen": [{"nearest_O_Å": 1.032, "next_O_Å": 1.47, "between_those_O_Å": 2.5, "nearest_O's_metals": "Ga at 1.90 Å (4 O), Zn at 1.97 Å (4 O)", "Bader_charge_e": 0.64}]}, "search": "15 relaxations at neighbouring places, 43 NEBs and 51 saddles", "hops": [{"hop": "the proton moves to another O", "saddles_on_the_way": 3, "H_moves_Å": [2.01], "film's_change": {"furthest_move": "O by 0.87 Å", "move_over_0.5_Å": "3 O", "bonds_broken": "1 Ga–O and 1 Zn–O", "bonds_made": "1 Ga–O and 1 Zn–O"}, "saddle": {"its_unstable_mode_moves_most": "H", "hydrogen": [{"nearest_O_Å": 0.971, "next_O_Å": 2.27, "between_those_O_Å": 3.08, "nearest_O's_metals": "Ga at 1.91 Å (4 O), Ga at 1.94 Å (4 O)", "Bader_charge_e": 0.6}], "atoms_within_3.5_Å_of_the_moving_H_xyz": "H 0.00 0.00 0.00; O 0.58 -0.69 -0.36; O -1.77 1.28 -0.64; Ga 2.33 0.06 -0.56; Ga -0.41 -1.57 -1.78; Ga -1.96 1.10 1.17; O -1.50 -0.46 2.07; O 2.22 1.78 0.21; O -1.31 -0.31 -2.81; O -0.91 2.48 1.79; Zn -0.01 -1.46 2.84; O 2.21 0.95 -2.18; O -1.48 -2.90 -0.99", "imaginary_wavenumber_cm⁻¹": 250}, "end": {"hydrogen_is": "a hydroxyl", "hydrogen": [{"nearest_O_Å": 0.995, "next_O_Å": 1.73, "between_those_O_Å": 2.68, "nearest_O's_metals": "Ga at 1.86 Å (4 O), Ga at 1.98 Å (6 O)", "Bader_charge_e": 0.62}]}, "end_over_the_start_eV": {"r²SCAN": 0.39, "HSE06": 0.42, "DD-PBE0": 0.41, "HISS": 0.43, "HSE06, relaxed": 0.42}, "barrier_eV": {"r²SCAN": 0.64, "HSE06": 0.68, "DD-PBE0": 0.68, "HISS": 0.71, "HSE06, relaxed": 0.69}, "barrier's_range_across_methods": {"eV": 0.08, "percent_of_their_mean": 11}, "zero-point_change_eV": -0.01, "other_saddles_that_slow_it": [{"over_r²SCAN's_highest_eV": {"r²SCAN": -0.05, "HSE06": -0.06, "DD-PBE0": -0.05, "HISS": -0.05}, "imaginary_wavenumber_cm⁻¹": 627, "zero-point_change_eV": -0.09, "prefactor_THz": {"100 °C": 190.0, "250 °C": 100.0, "400 °C": 76.0}}], "rates": {"100 °C": {"prefactor_THz": 30.0, "log10_of_the_rate_per_second": {"r²SCAN": 4.8, "HSE06": 4.2, "DD-PBE0": 4.3, "HISS": 3.8, "HSE06, relaxed": 4.2}, "range_in_decades": 1.0, "H's_rate_over_D's": 1.0}, "250 °C": {"prefactor_THz": 37.0, "log10_of_the_rate_per_second": {"r²SCAN": 7.4, "HSE06": 6.9, "DD-PBE0": 7.0, "HISS": 6.6, "HSE06, relaxed": 6.9}, "range_in_decades": 0.7, "H's_rate_over_D's": 1.1}, "400 °C": {"prefactor_THz": 43.0, "log10_of_the_rate_per_second": {"r²SCAN": 8.8, "HSE06": 8.4, "DD-PBE0": 8.5, "HISS": 8.2, "HSE06, relaxed": 8.4}, "range_in_decades": 0.6, "H's_rate_over_D's": 1.2}}, "notes": ["Its rates, and H's over D's (in r²SCAN), count the other saddle given too, while the barrier and the prefactor beside them are those of r²SCAN's highest alone. A height over it is from single points at both saddles, as the search left them, with spin tested only at a narrow gap. Relaxed HSE06 takes HSE06's."]}, {"hop": "the proton moves to another O", "saddles_on_the_way": 3, "H_moves_Å": [4.0], "film's_change": {"furthest_move": "Zn by 1.16 Å", "move_over_0.5_Å": "1 Zn and 6 O", "bonds_broken": "1 Ga–O and 2 Zn–O", "bonds_made": "2 Ga–O and 3 Zn–O"}, "saddle": {"its_unstable_mode_moves_most": "H", "hydrogen": [{"nearest_O_Å": 0.991, "next_O_Å": 1.74, "between_those_O_Å": 2.58, "nearest_O's_metals": "Ga at 1.85 Å (4 O), Zn at 1.99 Å (5 O)", "Bader_charge_e": 0.62}], "atoms_within_3.5_Å_of_the_moving_H_xyz": "H 0.00 0.00 0.00; O -0.92 -0.30 -0.23; O 0.88 1.48 0.26; Zn -1.48 1.30 0.81; Ga -0.86 -0.58 -2.05; Zn 2.52 0.49 0.13; O 2.50 -1.51 0.44; O 0.77 -0.99 -2.79; Ga 0.38 2.98 -0.65; O 0.20 -2.86 1.22; O 0.03 0.58 3.20; O -1.48 3.01 -0.18; O -1.54 0.83 -2.96", "imaginary_wavenumber_cm⁻¹": 182}, "end": {"hydrogen_is": "a hydroxyl", "hydrogen": [{"nearest_O_Å": 0.986, "next_O_Å": 1.99, "between_those_O_Å": 2.97, "nearest_O's_metals": "Ga at 1.88 Å (4 O), Zn at 2.03 Å (5 O)", "Bader_charge_e": 0.63}]}, "end_over_the_start_eV": {"r²SCAN": 0.27, "HSE06": 0.35, "DD-PBE0": 0.4, "HISS": 0.51, "HSE06, relaxed": 0.35}, "barrier_eV": {"r²SCAN": 0.79, "HSE06": 0.84, "DD-PBE0": 0.85, "HISS": 0.92, "HSE06, relaxed": 0.84}, "barrier's_range_across_methods": {"eV": 0.13, "percent_of_their_mean": 16}, "zero-point_change_eV": -0.02, "rates": {"100 °C": {"prefactor_THz": 31.0, "log10_of_the_rate_per_second": {"r²SCAN": 2.8, "HSE06": 2.2, "DD-PBE0": 2.0, "HISS": 1.0, "HSE06, relaxed": 2.1}, "range_in_decades": 1.8, "H's_rate_over_D's": 1.0}, "250 °C": {"prefactor_THz": 33.0, "log10_of_the_rate_per_second": {"r²SCAN": 5.9, "HSE06": 5.5, "DD-PBE0": 5.3, "HISS": 4.6, "HSE06, relaxed": 5.4}, "range_in_decades": 1.3, "H's_rate_over_D's": 1.0}, "400 °C": {"prefactor_THz": 36.0, "log10_of_the_rate_per_second": {"r²SCAN": 7.6, "HSE06": 7.3, "DD-PBE0": 7.2, "HISS": 6.7, "HSE06, relaxed": 7.2}, "range_in_decades": 1.0, "H's_rate_over_D's": 1.0}}}, {"hop": "the proton moves to another O", "saddles_on_the_way": 6, "H_moves_Å": [3.74], "film's_change": {"furthest_move": "Zn by 1.27 Å", "move_over_0.5_Å": "1 Zn and 1 O", "bonds_broken": "1 Zn–O", "bonds_made": "2 Zn–O"}, "saddle": {"its_unstable_mode_moves_most": "H", "hydrogen": [{"nearest_O_Å": 1.224, "next_O_Å": 1.24, "between_those_O_Å": 2.44, "nearest_O's_metals": "Ga at 1.91 Å (4 O), Ga at 1.92 Å (4 O), Zn at 2.21 Å (5 O)", "Bader_charge_e": 0.64}], "atoms_within_3.5_Å_of_the_moving_H_xyz": "H 0.00 0.00 0.00; O -1.16 0.35 -0.16; O 1.05 -0.41 0.52; Ga 0.22 -1.34 1.93; Ga -1.15 2.11 0.61; Ga -2.50 -0.63 0.78; O 0.04 -2.83 0.90; O 0.34 2.98 0.02; O -1.62 -1.05 2.34; Ga 2.91 -0.63 0.67; Zn -2.15 0.63 -2.11; O -0.31 0.89 -2.93; Zn 1.38 0.06 -2.83; Ga 0.64 -3.01 -0.90; O 1.41 -1.98 -2.28; O -1.21 2.11 2.45", "imaginary_wavenumber_cm⁻¹": 962}, "end": {"hydrogen_is": "a hydroxyl", "hydrogen": [{"nearest_O_Å": 0.967, "next_O_Å": 2.25, "between_those_O_Å": 2.87, "nearest_O's_metals": "Ga at 1.90 Å (4 O), Ga at 1.91 Å (4 O)", "Bader_charge_e": 0.63}]}, "end_over_the_start_eV": {"r²SCAN": 0.5, "HSE06": 0.57, "DD-PBE0": 0.59, "HISS": 0.59, "HSE06, relaxed": 0.57}, "barrier_eV": {"r²SCAN": 0.9, "HSE06": 0.98, "DD-PBE0": 1.03, "HISS": 1.09, "HSE06, relaxed": 0.98}, "barrier's_range_across_methods": {"eV": 0.19, "percent_of_their_mean": 19}, "zero-point_change_eV": -0.14, "other_saddles_that_slow_it": [{"over_r²SCAN's_highest_eV": {"r²SCAN": -0.06, "HSE06": -0.05, "DD-PBE0": -0.06, "HISS": -0.05}, "imaginary_wavenumber_cm⁻¹": 262, "zero-point_change_eV": -0.1, "prefactor_THz": {"100 °C": 330.0, "250 °C": 180.0, "400 °C": 130.0}}, {"over_r²SCAN's_highest_eV": {"r²SCAN": -0.06, "HSE06": -0.05, "DD-PBE0": -0.08, "HISS": -0.09}, "imaginary_wavenumber_cm⁻¹": 188, "zero-point_change_eV": -0.04, "prefactor_THz": {"100 °C": 71.0, "250 °C": 77.0, "400 °C": 85.0}}], "rates": {"100 °C": {"prefactor_THz": 1600.0, "log10_of_the_rate_per_second": {"r²SCAN": 2.4, "HSE06": 1.2, "DD-PBE0": 0.7, "HISS": 0.0, "HSE06, relaxed": 1.2}, "range_in_decades": 2.4, "H's_rate_over_D's": 1.4}, "250 °C": {"prefactor_THz": 690.0, "log10_of_the_rate_per_second": {"r²SCAN": 5.6, "HSE06": 4.7, "DD-PBE0": 4.3, "HISS": 3.8, "HSE06, relaxed": 4.7}, "range_in_decades": 1.8, "H's_rate_over_D's": 1.4}, "400 °C": {"prefactor_THz": 450.0, "log10_of_the_rate_per_second": {"r²SCAN": 7.3, "HSE06": 6.7, "DD-PBE0": 6.4, "HISS": 5.9, "HSE06, relaxed": 6.7}, "range_in_decades": 1.4, "H's_rate_over_D's": 1.3}}, "notes": ["Its rates, and H's over D's (in r²SCAN), count the other saddles given too, while the barrier and the prefactor beside them are those of r²SCAN's highest alone. A height over it is from single points at both saddles, as the search left them, with spin tested only at a narrow gap. Relaxed HSE06 takes HSE06's."]}]}, {"charge": "−1", "start": {"hydrogen_is": "H on metal", "hydrogen": [{"nearest_O_Å": 2.454, "its_metals": "Ga at 1.58 Å (3 O), Zn at 1.85 Å (4 O)", "Bader_charge_e": -0.42}]}, "search": "22 relaxations at neighbouring places, 19 NEBs and 20 saddles", "ionising": "It can give electrons to the conduction band, as it becomes a hydroxyl. In r²SCAN the lowest such way found has its top 1.63 eV over the start. That is only an upper bound, and has no rate, since the band lies well over its true edge at this k-point.", "hops": [{"hop": "H moves among the metals", "saddles_on_the_way": 3, "H_moves_Å": [3.45], "film's_change": {"furthest_move": "Ga by 1.27 Å", "move_over_0.5_Å": "1 Ga and 2 O", "bonds_broken": "2 Zn–O", "bonds_made": "3 Ga–O"}, "saddle": {"its_unstable_mode_moves_most": "H", "hydrogen": [{"nearest_O_Å": 1.975, "its_metals": "Zn at 1.51 Å (3 O)", "Bader_charge_e": -0.39}], "atoms_within_3.5_Å_of_the_moving_H_xyz": "H 0.00 0.00 0.00; Zn -1.06 0.29 -1.04; O 0.88 -0.18 1.76; Ga -0.78 -1.04 1.95; Ga 0.54 1.62 1.71; O -0.99 2.34 1.00; O -1.10 -1.18 -2.30; O 1.31 0.35 -2.46; O -2.93 0.16 -0.21; O -0.93 2.13 -1.92; O -1.65 -2.32 1.01; O -2.17 0.08 2.38; Ga -2.68 1.53 1.33; O 1.97 2.60 1.08; Ga 0.82 2.15 -2.58", "imaginary_wavenumber_cm⁻¹": 261}, "end": {"hydrogen_is": "H on metal", "hydrogen": [{"nearest_O_Å": 2.166, "its_metals": "Zn at 1.57 Å (3 O), Ga at 1.73 Å (4 O)", "Bader_charge_e": -0.42}]}, "end_over_the_start_eV": {"r²SCAN": 0.87, "HSE06": 0.82, "DD-PBE0": 0.78, "HISS": 0.72, "HSE06, relaxed": 0.82}, "barrier_eV": {"r²SCAN": 1.04, "HSE06": 0.98, "DD-PBE0": 0.93, "HISS": 0.84, "HSE06, relaxed": 0.98}, "barrier's_range_across_methods": {"eV": 0.2, "percent_of_their_mean": 21}, "zero-point_change_eV": 0.01, "rates": {"100 °C": {"prefactor_THz": 4.3, "log10_of_the_rate_per_second": {"r²SCAN": -1.4, "HSE06": -0.6, "DD-PBE0": 0.1, "HISS": 1.3, "HSE06, relaxed": -0.6}, "range_in_decades": 2.6, "H's_rate_over_D's": 1.4}, "250 °C": {"prefactor_THz": 5.1, "log10_of_the_rate_per_second": {"r²SCAN": 2.7, "HSE06": 3.3, "DD-PBE0": 3.7, "HISS": 4.6, "HSE06, relaxed": 3.3}, "range_in_decades": 1.9, "H's_rate_over_D's": 1.3}, "400 °C": {"prefactor_THz": 5.5, "log10_of_the_rate_per_second": {"r²SCAN": 5.0, "HSE06": 5.4, "DD-PBE0": 5.8, "HISS": 6.4, "HSE06, relaxed": 5.4}, "range_in_decades": 1.5, "H's_rate_over_D's": 1.2}}}, {"hop": "from H on metal to a hydroxyl", "saddles_on_the_way": 1, "H_moves_Å": [2.51], "film's_change": {"furthest_move": "Zn by 1.26 Å", "move_over_0.5_Å": "1 Zn and 1 O", "bonds_broken": "1 Ga–O and 2 Zn–O", "bonds_made": "1 Zn–O"}, "saddle": {"its_unstable_mode_moves_most": "H", "hydrogen": [{"nearest_O_Å": 1.353, "next_O_Å": 2.67, "between_those_O_Å": 3.1, "nearest_O's_metals": "Ga at 1.88 Å (4 O), Ga at 2.07 Å (5 O), Zn at 2.26 Å (5 O)", "its_metals": "Zn at 1.82 Å (3 O), Ga at 1.87 Å (3 O)", "Bader_charge_e": 0.01}], "atoms_within_3.5_Å_of_the_moving_H_xyz": "H 0.00 0.00 0.00; O -1.01 -0.22 -0.87; Zn 1.46 -1.06 -0.22; Ga 0.88 1.40 0.87; Ga -1.17 1.61 -1.26; O 0.10 2.63 -0.40; O 1.66 -0.46 -2.22; Zn -2.87 -0.11 0.41; O 0.13 1.84 2.53; O -1.23 -0.88 2.85; Ga -1.97 -1.68 -1.99; O 1.29 -3.00 0.09; O 3.26 -0.81 0.52; O -2.93 1.68 -0.61; O 2.70 1.89 1.05", "imaginary_wavenumber_cm⁻¹": 1210}, "end": {"hydrogen_is": "a hydroxyl", "hydrogen": [{"nearest_O_Å": 1.001, "next_O_Å": 1.61, "between_those_O_Å": 2.57, "nearest_O's_metals": "Ga at 1.90 Å (4 O), Ga at 2.01 Å (5 O)", "Bader_charge_e": 0.63}], "trapped_electrons": {"of_the_highest_filled_level": "Ga with 3 O has 27% (and gains 0.83 e), Zn with 3 O has 22% (and gains 0.40 e)", "closest_of_those_metals": "Ga–Zn at 2.43 Å, against 4.38 in the perfect film"}}, "end_over_the_start_eV": {"r²SCAN": 0.03, "HSE06": -0.08, "DD-PBE0": -0.08, "HISS": -0.07, "HSE06, relaxed": -0.08}, "barrier_eV": {"r²SCAN": 1.14, "HSE06": 1.17, "DD-PBE0": 1.24, "HISS": 1.39, "HSE06, relaxed": 1.17}, "barrier's_range_across_methods": {"eV": 0.25, "percent_of_their_mean": 21}, "zero-point_change_eV": -0.09, "rates": {"100 °C": {"prefactor_THz": 140.0, "log10_of_the_rate_per_second": {"r²SCAN": -1.2, "HSE06": -1.6, "DD-PBE0": -2.5, "HISS": -4.6, "HSE06, relaxed": -1.6}, "range_in_decades": 3.4, "H's_rate_over_D's": 3.9}, "250 °C": {"prefactor_THz": 45.0, "log10_of_the_rate_per_second": {"r²SCAN": 2.7, "HSE06": 2.4, "DD-PBE0": 1.8, "HISS": 0.3, "HSE06, relaxed": 2.4}, "range_in_decades": 2.4, "H's_rate_over_D's": 2.3}, "400 °C": {"prefactor_THz": 29.0, "log10_of_the_rate_per_second": {"r²SCAN": 4.9, "HSE06": 4.7, "DD-PBE0": 4.2, "HISS": 3.1, "HSE06, relaxed": 4.7}, "range_in_decades": 1.9, "H's_rate_over_D's": 1.9}}}]}], "note_on_the_runs": "A run of rough relaxations has up to four, with the time of all and the steps of the longest.", "run_times": ["rough r²SCAN relaxations of a search, in our DFT code, 10 runs (175 atoms): 152 to 1,815 s each on 4 vCPUs (AMD EPYC, Intel Xeon).", "rough r²SCAN bands, with their saddles and descents, in our DFT code, 38 runs (175 atoms): 297 to 7,097 s each on 4 vCPUs (AMD EPYC, Intel Xeon).", "rough r²SCAN bands, with their saddles and descents, in our DFT code, 24 runs (175 atoms): 262 to 5,060 s each on 8 vCPUs (AMD EPYC, AMD EPYC 9755, Intel Xeon).", "r²SCAN saddle search and single point, in our DFT code, 6 runs (175 atoms): 13 to 18 s each on one H100.", "single points in HSE06, DD-PBE0, HISS, with the search for lower states, in our DFT code, 10 runs (175 atoms): 37 to 47 s each on one H100.", "HSE06 saddle search and single point, in our DFT code, 5 runs (175 atoms): 24 to 34 s each on one H100.", "r²SCAN relaxation and single point, in our DFT code, 5 runs (175 atoms): 13 to 19 s each on one H100.", "HSE06 relaxation and single point, in our DFT code, 5 runs (175 atoms): 22 to 27 s each on one H100.", "the whole cell's rough r²SCAN force constants, by finite differences, in our DFT code, 11 runs (175 atoms): 172 to 255 s each on one H100.", "single points in r²SCAN, HSE06, DD-PBE0, HISS, with the search for lower states, in our DFT code, 7 runs (175 atoms): 40 to 59 s each on one H100."]}